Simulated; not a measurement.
{"formula": "Sc6Ru5Sn", "space_group": "Immm", "property": "orbital make-up of the electronic states", "method": {"name": "r²SCAN, with Löwdin's projections of the states", "program": "our DFT code", "known_error": "In our tests on 61 crystals, our DFT code and VASP agreed within 0.05 eV on a centre and 1 point on a share nine times in ten, but another choice of orbitals often changes a share by 10 to 60% of itself, and typically moves a centre by 0.1 eV, or by 0.3 for an early metal's d and 0.7 for a metal's p."}, "notes": ["Our DFT code projects the states on free atoms' orbitals, made orthogonal by Löwdin's method, and our own script averages over energy, so counts and shares are approximate.", "A shell's centre is the mean energy of the middle 80% of its filled states, over all its element's atoms, and its marks are the means around their 10% and 90% points. Its count includes its share of the bonds, so a formally empty shell has one too.", "Energies are from the Fermi level, and states are counted down to −12 eV, or −17 for Sc 3d, Sn 5s and Sn 5p. A shell may have gaps between its marks, so its centre is a mean and needn't be a level. Weight in a distant band can pull a mark far out, and the centre too.", "Densities of states are of both spins, and are converged to about 5%, except beside narrow peaks and in dips. Those at the Fermi level are averaged over about 0.1 eV, so beside a steep edge they take in its tail.", "The rest of the states lies in shells that aren't named, such as most elements' outer s, or in no orbital, as between the atoms. Most metals' empty p shells aren't projected on, so their neighbours' counts and shares take in part of that weight.", "The d shell of Sc is wide enough to take in part of the neighbours' states, so its weight in the filled states and at the Fermi level can be too high.", "These states are calculated without spin–orbit coupling, which would split Sn 5p."], "values": {"filled_shells": {"Sc 3d": {"electrons_per_atom": 1.8, "centre_eV": -1.99, "lower_mark_eV": -3.5, "upper_mark_eV": -0.6}, "Ru 4d": {"electrons_per_atom": 7.5, "centre_eV": -1.89, "lower_mark_eV": -3.2, "upper_mark_eV": -0.8}, "Sn 5s": {"electrons_per_atom": 1.3, "centre_eV": -8.26, "lower_mark_eV": -8.7, "upper_mark_eV": -4.5}, "Sn 5p": {"electrons_per_atom": 3.1, "centre_eV": -3.05, "lower_mark_eV": -4.6, "upper_mark_eV": -0.9}}, "states_at_the_fermi_level_per_eV_per_atom": 0.31, "mean_states_per_eV_per_atom_in_ranges_from_the_fermi_level": {"−1.5 to 0 eV": 1.07, "−0.3 to 0 eV": 0.35, "0 to 0.3 eV": 0.34, "0 to 1.5 eV": 0.41}, "shares_at_the_fermi_level_percent": {"Sc 3d": 34, "Ru 4d": 30, "Sn 5p": 8, "Sn 5s": 1, "the rest": 26}, "states_at_the_fermi_level_per_eV_per_atom_of_its_element": {"Sc 3d": 0.21, "Ru 4d": 0.23, "Sn 5s": 0.036, "Sn 5p": 0.3}}, "structure": {"cell": {"a": 4.564, "b": 6.613, "c": 13.639}, "sites": [["Sc", "4g", 0, 0.2254, 0], ["Sc", "8l", 0, 0.2623, 0.3256], ["Ru", "2b", 0, 0.5, 0.5], ["Ru", "4i", 0, 0, 0.1682], ["Ru", "4j", 0.5, 0, 0.3391], ["Sn", "2c", 0.5, 0.5, 0]], "relaxed_in": "r²SCAN", "starting_structure": "a calculated one from the Alexandria database"}, "ground_state": {"method": "r²SCAN", "program": "our DFT code", "energy_above_hull_meV_per_atom": 0, "magnetic_order": "none"}, "notes_on_the_results": {"notes": ["Within 1.5 eV of the Fermi level the density of states, per eV and atom and averaged over about 0.1 eV, is highest (1.69) at −1.45 eV. Within 1.5 eV of the Fermi level it is lowest (0.11) at +0.90 eV."]}, "run_times": {"this_property": ["Our DFT code, r²SCAN single point with density of states (12 atoms, 8×8×8 k-mesh, 15×15×15 k-mesh for the density of states): 47 s on 16 vCPUs (AMD EPYC)."]}}